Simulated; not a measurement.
{"formula": "Pd14PtSe", "space_group": "Amm2", "property": "electric field gradients and quadrupole couplings", "method": {"name": "r²SCAN", "program": "dft", "known_error": "In our tests on 74 crystals, none a known magnet or with a U, 83 quadrupole couplings lay typically 10% from the measured ones, but small ones can be far off, and in four salts with nearly degenerate d orbitals Fe's Mössbauer splittings were mostly 1.6 to 3 times too large."}, "notes": ["The gradients are for atoms at rest. Vzz is the tensor's principal value of largest size. A site's number counts its element's sites in the structure's order.", "Spin–orbit coupling is left out, which can move the gradients at and beside Pt. In our tests it moved some heavy elements' by next to nothing, and Bi's in Bi₂Se₃ by over half.", "The gradients are those of the magnetic state, whose order, uneven filling of the orbitals or slight distortion can give a site a gradient or an asymmetry that the structure's symmetry forbids. Where it makes a site's atoms differ, the largest is given."], "caution": "Some of these results are doubtful; see the notes after them.", "structure": {"cell": {"a": 9.086, "b": 5.601, "c": 9.553}, "sites": [["Pd", "2a", 0, 0, 0], ["Pd", "2a", 0, 0, 0.4986], ["Pd", "4c", 0.2454, 0, 0.6711], ["Pd", "4c", 0.2485, 0, 0.1742], ["Pd", "4d", 0, 0.2496, 0.7502], ["Pd", "4e", 0.5, 0.2448, 0.6027], ["Pd", "8f", 0.252, 0.2487, 0.9225], ["Pt", "2b", 0.5, 0, 0.3451], ["Se", "2b", 0.5, 0, 0.8867]], "relaxed_in": "r²SCAN", "starting_structure": "a calculated one from the Alexandria database"}, "values": {"sites": {"Pd1": {"Vzz_1e21_V_per_m2": null}, "Pd2": {"Vzz_1e21_V_per_m2": null}, "Pd3": {"Vzz_1e21_V_per_m2": null}, "Pd4": {"Vzz_1e21_V_per_m2": null}, "Pd5": {"Vzz_1e21_V_per_m2": null}, "Pd6": {"Vzz_1e21_V_per_m2": null}, "Pd7": {"Vzz_1e21_V_per_m2": null}, "Pt": {"Vzz_1e21_V_per_m2": null}, "Se": {"Vzz_1e21_V_per_m2": 7.37, "asymmetry": 0.09, "Vzz_axis": "along b"}}}, "ground_state": {"method": "r²SCAN", "program": "dft", "energy_above_hull_meV_per_atom": 78, "magnetic_order": "ferromagnetic", "kind_of_order_is_decided_in_this_method": false}, "notes_on_the_results": {"notes": ["In 10²¹ V/m², Vzz comes out as −0.19 (asymmetry 0.34) at Pd1, −1.58 (asymmetry 0.43) at Pd2, −1.16 (asymmetry 0.49) at Pd3, −0.91 (asymmetry 0.91) at Pd4, +0.5 (asymmetry 0.19) at Pd5, +8.24 (asymmetry 0.04) at Pd6, +3.16 (asymmetry 0.37) at Pd7 and +12.4 (asymmetry 0.26) at Pt. That isn't given as a value, since it's what is left of large parts that cancel, on which our codes have disagreed.", "By Löwdin's projections, Se's p orbital along the axis of Vzz holds 1.30 electrons, and the two across it 1.36 each on average. These counts move charge from anions to cations, so they compare only between sites with like neighbours, and to about 0.03 electron. In our tests an imbalance of under 0.2 electron followed the gradient poorly.", "Where the asymmetry is near 1, Vzz's sign and axis say little.", "The remaining notes are on the crystal's structure and ground state.", "The magnetic order is undecided, since the lowest states are too close to rank with confidence. DFT often gives a metal weak moments that the real one lacks, so this one's may not be real."]}, "run_times": {"this_property": ["r²SCAN single point with electric field gradients, 2 runs (16 atoms, spin-polarised): 2.2 min (360 k-points) and 3.5 min (864 k-points) on 16 vCPUs (Intel Xeon).", "r²SCAN single point (16 atoms, 1,008 k-points, spin-polarised): 5.7 min on 16 vCPUs (Intel Xeon).", "Together these used 3.0 vCPU-hours."]}}